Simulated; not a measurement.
{"formula": "La2Pd3AuAl4", "space_group": "P-4m2", "property": "electric field gradients and quadrupole couplings", "method": {"name": "r²SCAN", "program": "our DFT code", "known_error": "In our tests on 74 crystals, 83 quadrupole couplings of various elements lay typically 10% from the measured ones, and within 25% four times in five, though small ones can be far off."}, "notes": ["The gradients are for atoms at rest. Vzz is the tensor's principal value of largest size. A coupling is the size of eQVzz/h, for the isotope's tabulated quadrupole moment Q (Stone, IAEA, INDC(NDS)-0833, 2021). A site's number counts its element's sites in the structure's order. The gradients are calculated with harder PAW data than usual, which can change the gradients at elements other than Au by about a tenth.", "Spin–orbit coupling is left out, which can move the gradients at and beside Au. In our tests it moved some heavy elements' by next to nothing, and Bi's in Bi₂Se₃ by over half."], "caution": "Some of these results are doubtful; see the notes after them.", "structure": {"cell": {"a": 4.44, "c": 10.171}, "sites": [["La", "2g", 0, 0.5, 0.2492], ["Pd", "1a", 0, 0, 0], ["Pd", "2g", 0, 0.5, 0.6262], ["Au", "1b", 0.5, 0.5, 0], ["Al", "1c", 0.5, 0.5, 0.5], ["Al", "1d", 0, 0, 0.5], ["Al", "2g", 0, 0.5, 0.8728]], "relaxed_in": "r²SCAN", "starting_structure": "a calculated one from the Alexandria database"}, "values": {"sites": {"La": {"Vzz_1e21_V_per_m2": 5.52, "asymmetry": 0.24, "isotope": "139La", "quadrupole_coupling_size_MHz": 27.5, "highest_NQR_line_MHz": 5.86}, "Pd1": {"Vzz_1e21_V_per_m2": 4.17, "asymmetry": 0.0, "isotope": "105Pd", "quadrupole_coupling_size_MHz": 66.6, "highest_NQR_line_MHz": 20.0}, "Pd2": {"Vzz_1e21_V_per_m2": -0.28, "asymmetry": 0.7, "isotope": "105Pd", "quadrupole_coupling_size_MHz": 4.46, "highest_NQR_line_MHz": 1.24}, "Al1": {"Vzz_1e21_V_per_m2": -0.09, "asymmetry": 0.0, "isotope": "27Al", "quadrupole_coupling_size_MHz": 0.311, "highest_NQR_line_MHz": 0.093}, "Al2": {"Vzz_1e21_V_per_m2": -0.04, "asymmetry": 0.0, "isotope": "27Al", "quadrupole_coupling_size_MHz": 0.155, "highest_NQR_line_MHz": 0.047}, "Al3": {"Vzz_1e21_V_per_m2": -0.46, "asymmetry": 0.68, "isotope": "27Al", "quadrupole_coupling_size_MHz": 1.65, "highest_NQR_line_MHz": 0.459}}}, "ground_state": {"method": "r²SCAN", "program": "our DFT code", "energy_above_hull_meV_per_atom": 31, "magnetic_order": "none"}, "notes_on_the_results": {"notes": ["At Au, a coarser mesh of k-points changes the gradient by 19%.", "By Löwdin's projections, Au's d orbitals hold 9.56 electrons, and dxy + dx²−y² − (dxz + dyz)/2 − dz² is 0.00, with z along the axis of Vzz. These counts move charge from anions to cations, so they compare only between sites with like neighbours, and to about 0.03 electron. A positive imbalance makes Vzz more positive, but uneven p orbitals, which aren't counted, often outweigh it.", "The gradient at Pd1 and Pd2 is what is left of large parts that cancel. In our repeats of gradients over 0.3 × 10²¹ V/m² that passed our other checks, our DFT code's and VASP's sizes differed by over a quarter at 3 of 36 sites of Pd and 12 of 55 of Pt.", "At La, Pd1, Pd2, Al1, Al2 and Al3, a coarser mesh of k-points may change the gradient by up to a quarter, or by 0.04 × 10²¹ V/m² where it is small."]}, "run_times": {"this_property": ["Our DFT code, r²SCAN single point with electric field gradients, 2 runs (10 atoms, 800 eV cutoff): 53 s (968 k-points) and 91 s (1,960 k-points) on 16 vCPUs (AMD EPYC).", "Our DFT code, r²SCAN single point (10 atoms, 432 k-points): 33 s on 4 vCPUs (AMD EPYC).", "Together these used 41 vCPU-minutes."]}}